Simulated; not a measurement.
{"material": "ZrN on InAlP₂(001)", "family": "semiconductors under one contact", "design": {"semiconductor": "InAlP2", "face": "(001)", "contact": "ZrN"}, "name": "ZrN on InAlP₂(001)", "semiconductor": "InAlP2", "semiconductor_face": "(001)", "contact": "ZrN", "contact_structure": "rock salt", "contact_space_group": "Fm-3m", "spin": "none, so any magnetic order is left out", "terminating_element": null, "segregated_element": null, "method": "Periodic cells of alternating semiconductor and contact, each with two interfaces and its own orientation of the contact, which takes the strain. The learned potential PET-MAD chose each cell's endings and arrangement. Our DFT code then relaxed all but the semiconductor's middle in r²SCAN (PAW, 480 eV). A barrier joins r²SCAN's Fermi level to the bulk's HSE06 band edges through the electrostatic potential in that middle, with spin–orbit coupling in the valence edge. It and the interface energy are means of the cell's two interfaces. The interface energy is against the bulk semiconductor and the strained contact, whose strain energy is the learned potential's, at the chemical potentials given, which are in the middle of any range that is left free, and against the pure element for any added atoms. That with no reservoir has each cell at the potentials that favour it least, of those that the two crystals allow with the difference between the two mixed elements held as given. A relaxation has settled once its forces are under 0.12 eV/Å and the next step promises under 0.03 eV, or once they are under 0.35 eV/Å and two steps have gained under 0.03 eV.", "check_against_measurements": {"summary": "The calculated electron barriers were compared with 84 published values, for cleanly laid metals and a few silicides on 16 semiconductors, and their difference between two semiconductors under one contact was 0.42 eV off (root mean square), or 0.38 eV without two partly finished cases. Diamond, SiC, GaN and ZnO were then set aside, as their barriers had been 0.6 to 1.2 eV off in separate checks of changing the contact, and on the other eleven it was 0.30 eV off, against 0.58 eV for predicting none, with barriers that were 0.16 eV too low on average, and nearly 0.4 eV on ZnS, ZnTe and CdTe. The difference between two contacts on one III–V crystal was worse than predicting none, and so was that between two nitrides or other such compounds on Si or Ge. On Ge, counting a later comparison, six of the seven contacts that were calculated under 0.35 eV measure 0.49 to 0.60. The ordered alloys, InAs, GaSb, AlSb, AlP, BP, BAs, BeTe, CdSe, the polar faces of CdS, compound contacts on any of these but Si and Ge, hole barriers, interface energies and the effect of changing the face are unchecked.", "properties": {"electron barrier": {"bar": "missed, with an error in a change of 0.42 eV, against a bar of 0.40 and 1.50 for predicting no change, once two partly finished cases are counted", "least_change_taken_as_resolved": "0.45 eV"}}, "failed": {"a barrier's change between two contacts on one III–V crystal": "an error in a change of 0.22 eV, against a bar of 0.40 and 0.17 for predicting no change", "a barrier's change between two nitrides or other such compounds on Si or Ge": "an error in a change of 0.36 eV, against a bar of 0.40 and 0.26 for predicting no change"}}, "notes": ["every interface is clean and at 0 K; the search lets the outer 3 to 4 Å of each crystal mix, which for a reactive metal can take up most or all of the contact, as that may be only 11 Å thick", "the search is short and can miss the lowest arrangement, and the barriers have no image lowering or band bending", "the k-mesh is shifted to leave out the zone's centre, so states at a band's very edge aren't sampled; a negative barrier means that the Fermi level lies in the band, and its size is rough", "VASP supplied the band edges' small steps from the k-mesh to the true extrema, and the spin–orbit shift", "the two mixed elements' chemical potentials differ as the energies of formation of InP and AlP do, or as nearly as the contact allows", "InAlP₂ is an ordered crystal, which stands for the alloy with equal parts"], "caution": "Some of these results are doubtful; see the notes after them.", "electron_barrier_eV": 0.96, "hole_barrier_eV": 1.27, "hse06_band_gap_eV": 2.23, "interface_energy_J_per_m2": 1.22, "interface_energy_with_no_reservoir_J_per_m2": 2.3, "values_are": "means over the cells", "cells_without_a_result": 0, "barrier_standard_error_eV": 0.14, "barrier_standard_error_is": "from these cells' scatter", "chemical_potentials_against_the_elements_eV": {"In": -0.36, "Al": -1.1, "P": -0.36, "Zr": -1.94, "N": -1.94}, "cells": [{"contact_face": "(100)", "contact_strains_percent": [-2.2, -2.2], "area_angstrom2": 80.5, "formula": "Al20In20N48P45Zr48", "electron_barrier_eV": 1.24, "hole_barrier_eV": 0.99, "interface_energy_J_per_m2": 1.03, "rough_electron_barriers_at_the_semiconductors_upper_and_lower_faces_from_the_field_in_its_middle_eV": [1.17, 1.32], "k_mesh": [4, 4, 1], "largest_force_eV_per_angstrom": 0.026, "relaxation_settled": true, "thickest_mixed_layer_angstrom": 0.0, "contact_atoms": 96, "contact_atoms_over_3.6_angstrom_from_the_semiconductors": 66, "structure_from_the_learned_potential": {"lattice_angstrom": [[4.012, 8.024, 0.0], [-8.024, 4.012, 0.0], [0.469, -0.107, 39.427]], "species": ["N", "N", "Zr", "N", "Zr", "Zr", "Zr", "Zr", "N", "Zr", "Zr", "Zr", "N", "N", "N", "N", "N", "Zr", "N", "N", "N", "N", "Zr", "N", "N", "N", "Zr", "Zr", "Zr", "Zr", "Zr", "Zr", "P", "P", "P", "P", "P", "In", "In", "In", "In", "In", "P", "P", "P", "P", "P", "Al", "Al", "Al", "Al", "Al", "P", "P", "P", "P", "P", "In", "In", "In", "In", "In", "P", "P", "P", "P", "P", "Al", "Al", "Al", "Al", "Al", "P", "P", "P", "P", "P", "In", "In", "In", "In", "In", "P", "P", "P", "P", "P", "Al", "Al", "Al", "Al", "Al", "P", "P", "P", "P", "P", "In", "In", "In", "In", "In", "P", "P", "P", "P", "P", "Al", "Al", "Al", "Al", "Al", "P", "P", "P", "P", "P", "Zr", "Zr", "Zr", "N", "Zr", "Zr", "N", "Zr", "N", "Zr", "Zr", "N", "N", "N", "N", "N", "N", "Zr", "N", "Zr", "Zr", "N", "Zr", "N", "Zr", "N", "N", "Zr", "Zr", "Zr", "N", "N", "N", "N", "N", "N", "N", "N", "N", "N", "Zr", "Zr", "Zr", "Zr", "Zr", "Zr", "Zr", "Zr", "N", "N", "N", "N", "N", "N", "N", "N", "Zr", "Zr", "Zr", "Zr", "Zr", "Zr", "Zr", "Zr"], "cartesian_positions_angstrom": [[-2.071, 10.059, -16.145], [-0.069, 4.049, -16.164], [-6.125, 7.051, -16.236], [-7.092, 5.019, -16.133], [-2.041, 5.054, -16.223], [-3.075, 8.087, -16.222], [-5.086, 4.01, -16.217], [-4.079, 11.035, -16.213], [-4.082, 6.051, -16.117], [-1.061, 2.052, -16.2], [-0.07, 9.081, -16.196], [0.915, 6.043, -16.198], [-5.109, 9.042, -16.117], [-3.056, 3.06, -16.108], [-1.071, 7.084, -16.113], [1.942, 8.055, -16.097], [-6.121, 6.974, -14.023], [-4.087, 6.059, -13.949], [-2.051, 5.136, -14.008], [-4.083, 10.986, -13.994], [-3.123, 8.076, -13.974], [-0.036, 9.126, -13.948], [-7.074, 4.998, -13.874], [-1.033, 2.041, -13.932], [0.895, 6.063, -13.898], [-5.056, 4.021, -13.906], [-1.088, 7.103, -13.789], [-5.12, 9.017, -13.804], [-3.05, 3.088, -13.796], [1.952, 8.055, -13.798], [-0.068, 4.037, -13.4], [-2.091, 10.039, -13.428], [-2.019, 3.916, -11.424], [1.908, 4.106, -11.424], [-1.251, 8.112, -11.319], [-7.038, 3.976, -11.277], [2.751, 7.993, -11.181], [-2.028, 6.045, -10.011], [-6.128, 6.073, -9.903], [-1.938, 2.026, -9.799], [-2.057, 9.979, -9.803], [1.993, 5.99, -9.776], [-4.036, 6.013, -8.412], [-0.069, 6.034, -8.31], [-4.004, 2.044, -8.31], [-4.02, 9.974, -8.212], [0.022, 2.046, -8.19], [-3.999, 4.045, -7.03], [-0.02, 8.037, -7.019], [-4.014, 7.964, -6.988], [0.0, 4.063, -6.962], [-3.993, 12.033, -6.966], [-5.988, 4.013, -5.693], [2.013, 4.012, -5.68], [1.995, 8.023, -5.706], [-2.017, 4.024, -5.692], [-2.008, 8.012, -5.693], [-2.006, 10.03, -4.14], [-6.018, 6.018, -4.14], [2.006, 6.018, -4.14], [-2.006, 2.006, -4.14], [-2.006, 6.018, -4.14], [0.0, 10.03, -2.588], [-4.012, 6.018, -2.588], [-4.012, 10.03, -2.588], [0.0, 2.006, -2.588], [0.0, 6.018, -2.588], [-4.012, 4.012, -1.294], [-4.012, 8.024, -1.294], [0.0, 0.0, -1.294], [0.0, 4.012, -1.294], [0.0, 8.024, -1.294], [-6.018, 4.012, 0.0], [2.006, 4.012, 0.0], [2.006, 8.024, 0.0], [-2.006, 4.012, 0.0], [-2.006, 8.024, 0.0], [-2.006, 10.03, 1.552], [-6.018, 6.018, 1.552], [2.006, 6.018, 1.552], [-2.006, 2.006, 1.552], [-2.006, 6.018, 1.552], [0.0, 10.03, 3.104], [-4.012, 6.018, 3.104], [-4.012, 10.03, 3.104], [0.0, 2.006, 3.104], [0.0, 6.018, 3.104], [-4.012, 4.012, 4.398], [-4.012, 8.024, 4.398], [0.0, 0.0, 4.398], [0.0, 4.012, 4.398], [0.0, 8.024, 4.398], [-6.01, 4.036, 5.686], [1.998, 3.959, 5.715], [2.006, 8.03, 5.655], [-1.994, 4.029, 5.701], [-2.019, 7.996, 5.709], [1.895, 6.023, 7.18], [-2.027, 10.044, 7.21], [-1.897, 1.997, 7.215], [-2.06, 6.005, 7.314], [-5.96, 5.981, 7.335], [-3.953, 2.045, 8.656], [-4.11, 10.018, 8.668], [-0.034, 6.061, 8.824], [0.047, 1.92, 8.867], [-3.998, 5.978, 8.998], [0.006, 8.152, 10.026], [0.055, 4.008, 10.084], [-4.071, 8.14, 10.117], [3.924, 7.873, 10.12], [-3.892, 3.841, 10.184], [-2.018, 8.79, 11.282], [-6.068, 3.058, 11.367], [1.993, 4.057, 11.426], [-1.831, 3.88, 11.441], [1.877, 8.024, 11.496], [-0.76, 1.967, 13.333], [1.48, 5.95, 13.411], [-5.672, 6.961, 13.856], [-3.648, 5.963, 13.911], [-1.625, 4.932, 13.88], [-4.648, 3.906, 13.884], [-0.565, 6.884, 13.94], [-2.595, 7.978, 13.904], [-6.701, 5.031, 13.954], [-3.57, 11.016, 13.935], [0.415, 8.891, 13.904], [-4.594, 9.017, 14.014], [0.328, 3.921, 14.018], [-2.638, 2.858, 14.075], [2.477, 7.958, 14.141], [-1.567, 9.931, 14.138], [-4.626, 3.944, 16.147], [0.381, 3.939, 16.229], [-5.638, 6.972, 16.17], [-3.629, 5.951, 16.256], [-6.655, 4.982, 16.257], [-2.605, 7.949, 16.182], [-4.639, 8.971, 16.264], [-1.62, 4.928, 16.19], [-0.582, 6.912, 16.265], [0.413, 8.924, 16.183], [-3.6, 10.972, 16.192], [-2.596, 2.914, 16.284], [2.414, 7.947, 16.296], [-1.598, 9.95, 16.315], [1.405, 5.939, 16.248], [-0.612, 1.938, 16.313], [-2.608, 2.934, 18.609], [2.406, 7.95, 18.618], [-6.628, 4.946, 18.589], [-1.606, 9.954, 18.611], [-0.602, 6.943, 18.59], [0.396, 3.938, 18.571], [-4.62, 8.954, 18.595], [-3.616, 5.944, 18.592], [-2.614, 7.943, 18.572], [-1.614, 4.944, 18.58], [1.398, 5.94, 18.626], [-5.62, 6.946, 18.572], [-4.618, 3.944, 18.574], [0.396, 8.947, 18.602], [-0.606, 1.935, 18.641], [-3.611, 10.959, 18.594], [0.398, 8.956, 20.905], [1.4, 5.943, 20.916], [-3.612, 10.955, 20.894], [-2.61, 7.951, 20.882], [-1.606, 4.943, 20.886], [-0.603, 1.934, 20.921], [-5.622, 6.946, 20.876], [-4.616, 3.936, 20.884], [-3.615, 5.943, 20.908], [-2.61, 2.937, 20.918], [0.397, 3.94, 20.885], [-6.623, 4.936, 20.912], [-1.606, 9.955, 20.886], [-0.603, 6.951, 20.906], [2.403, 7.949, 20.924], [-4.622, 8.951, 20.905]]}, "structure_relaxed_in_r2scan": {"lattice_angstrom": [[4.012, 8.024, 0.0], [-8.024, 4.012, 0.0], [0.485, -0.083, 39.492]], "species": ["N", "N", "Zr", "N", "Zr", "Zr", "Zr", "Zr", "N", "Zr", "Zr", "Zr", "N", "N", "N", "N", "N", "Zr", "N", "N", "N", "N", "Zr", "N", "N", "N", "Zr", "Zr", "Zr", "Zr", "Zr", "Zr", "P", "P", "P", "P", "P", "In", "In", "In", "In", "In", "P", "P", "P", "P", "P", "Al", "Al", "Al", "Al", "Al", "P", "P", "P", "P", "P", "In", "In", "In", "In", "In", "P", "P", "P", "P", "P", "Al", "Al", "Al", "Al", "Al", "P", "P", "P", "P", "P", "In", "In", "In", "In", "In", "P", "P", "P", "P", "P", "Al", "Al", "Al", "Al", "Al", "P", "P", "P", "P", "P", "In", "In", "In", "In", "In", "P", "P", "P", "P", "P", "Al", "Al", "Al", "Al", "Al", "P", "P", "P", "P", "P", "Zr", "Zr", "Zr", "N", "Zr", "Zr", "N", "Zr", "N", "Zr", "Zr", "N", "N", "N", "N", "N", "N", "Zr", "N", "Zr", "Zr", "N", "Zr", "N", "Zr", "N", "N", "Zr", "Zr", "Zr", "N", "N", "N", "N", "N", "N", "N", "N", "N", "N", "Zr", "Zr", "Zr", "Zr", "Zr", "Zr", "Zr", "Zr", "N", "N", "N", "N", "N", "N", "N", "N", "Zr", "Zr", "Zr", "Zr", "Zr", "Zr", "Zr", "Zr"], "cartesian_positions_angstrom": [[-2.096, 10.044, -16.165], [-0.09, 4.03, -16.247], [-6.13, 7.025, -16.233], [-7.113, 5.01, -16.129], [-2.076, 5.05, -16.225], [-3.109, 8.055, -16.225], [-5.096, 4.008, -16.217], [-4.123, 11.024, -16.215], [-4.106, 6.031, -16.051], [-1.094, 2.016, -16.206], [-0.07, 9.06, -16.208], [0.903, 6.05, -16.207], [-5.131, 9.028, -16.114], [-3.082, 3.043, -16.106], [-1.097, 7.06, -16.116], [1.917, 8.039, -16.034], [-6.166, 6.975, -14.041], [-4.105, 6.048, -13.924], [-2.053, 5.099, -14.023], [-4.101, 10.965, -13.998], [-3.146, 8.066, -14.002], [-0.064, 9.114, -13.975], [-7.097, 4.976, -13.865], [-1.048, 2.052, -13.951], [0.868, 6.021, -13.922], [-5.084, 3.996, -13.942], [-1.107, 7.09, -13.794], [-5.157, 8.998, -13.806], [-3.055, 3.076, -13.805], [1.921, 8.039, -13.794], [-0.093, 4.022, -13.379], [-2.111, 10.018, -13.517], [-2.047, 3.91, -11.425], [1.915, 4.077, -11.431], [-1.264, 8.11, -11.359], [-7.007, 3.972, -11.291], [2.794, 7.977, -11.193], [-2.02, 6.051, -10.002], [-6.126, 6.059, -9.887], [-1.928, 2.015, -9.792], [-2.045, 9.973, -9.813], [2.01, 5.963, -9.772], [-4.031, 6.002, -8.404], [-0.058, 6.036, -8.314], [-4.001, 2.029, -8.31], [-4.007, 9.971, -8.219], [0.022, 2.043, -8.185], [-3.994, 4.03, -7.026], [-0.02, 8.032, -7.012], [-4.014, 7.958, -6.99], [0.003, 4.063, -6.962], [-3.991, 12.026, -6.965], [-5.988, 4.013, -5.693], [2.014, 4.013, -5.681], [1.997, 8.023, -5.705], [-2.013, 4.024, -5.689], [-2.011, 8.012, -5.691], [-2.006, 10.03, -4.14], [-6.018, 6.018, -4.14], [2.006, 6.018, -4.14], [-2.006, 2.006, -4.14], [-2.006, 6.018, -4.14], [0.0, 10.03, -2.588], [-4.012, 6.018, -2.588], [-4.012, 10.03, -2.588], [0.0, 2.006, -2.588], [0.0, 6.018, -2.588], [-4.012, 4.012, -1.294], [-4.012, 8.024, -1.294], [0.0, 0.0, -1.294], [0.0, 4.012, -1.294], [0.0, 8.024, -1.294], [-6.018, 4.012, 0.0], [2.006, 4.012, 0.0], [2.006, 8.024, 0.0], [-2.006, 4.012, 0.0], [-2.006, 8.024, 0.0], [-2.006, 10.03, 1.552], [-6.018, 6.018, 1.552], [2.006, 6.018, 1.552], [-2.006, 2.006, 1.552], [-2.006, 6.018, 1.552], [0.0, 10.03, 3.104], [-4.012, 6.018, 3.104], [-4.012, 10.03, 3.104], [0.0, 2.006, 3.104], [0.0, 6.018, 3.104], [-4.012, 4.012, 4.398], [-4.012, 8.024, 4.398], [0.0, 0.0, 4.398], [0.0, 4.012, 4.398], [0.0, 8.024, 4.398], [-6.01, 4.038, 5.693], [1.999, 3.967, 5.717], [2.007, 8.036, 5.66], [-1.995, 4.032, 5.705], [-2.018, 8.003, 5.711], [1.904, 6.03, 7.178], [-2.024, 10.047, 7.212], [-1.887, 2.0, 7.216], [-2.058, 6.012, 7.306], [-5.958, 5.987, 7.331], [-3.949, 2.049, 8.654], [-4.106, 10.029, 8.674], [-0.033, 6.069, 8.814], [0.055, 1.935, 8.871], [-3.994, 5.988, 8.994], [0.039, 8.155, 10.008], [0.061, 4.029, 10.074], [-4.073, 8.146, 10.104], [3.932, 7.885, 10.117], [-3.877, 3.855, 10.165], [-1.997, 8.824, 11.261], [-6.052, 3.083, 11.351], [1.986, 4.107, 11.42], [-1.824, 3.865, 11.426], [1.895, 8.033, 11.505], [-0.774, 1.969, 13.328], [1.476, 5.966, 13.432], [-5.692, 6.974, 13.824], [-3.651, 5.965, 13.906], [-1.608, 4.94, 13.845], [-4.643, 3.908, 13.874], [-0.57, 6.891, 13.917], [-2.604, 7.985, 13.864], [-6.703, 5.032, 13.93], [-3.57, 11.021, 13.882], [0.411, 8.89, 13.852], [-4.596, 9.016, 13.986], [0.333, 3.931, 13.996], [-2.64, 2.863, 14.047], [2.475, 7.965, 14.121], [-1.572, 9.935, 14.104], [-4.629, 3.953, 16.08], [0.378, 3.948, 16.223], [-5.626, 6.964, 16.124], [-3.632, 5.954, 16.215], [-6.66, 4.995, 16.229], [-2.62, 7.946, 16.118], [-4.649, 8.977, 16.222], [-1.635, 4.941, 16.139], [-0.583, 6.91, 16.241], [0.402, 8.938, 16.138], [-3.604, 10.972, 16.146], [-2.598, 2.919, 16.245], [2.412, 7.946, 16.245], [-1.599, 9.951, 16.273], [1.399, 5.952, 16.147], [-0.62, 1.933, 16.248], [-2.606, 2.933, 18.671], [2.399, 7.959, 18.674], [-6.637, 4.952, 18.656], [-1.615, 9.961, 18.668], [-0.603, 6.947, 18.664], [0.39, 3.938, 18.641], [-4.627, 8.958, 18.656], [-3.622, 5.952, 18.649], [-2.608, 7.955, 18.506], [-1.624, 4.951, 18.507], [1.397, 5.95, 18.544], [-5.618, 6.953, 18.502], [-4.625, 3.943, 18.491], [0.384, 8.948, 18.532], [-0.617, 1.937, 18.58], [-3.612, 10.966, 18.527], [0.379, 8.964, 20.852], [1.39, 5.937, 20.864], [-3.606, 10.962, 20.851], [-2.606, 7.968, 20.846], [-1.598, 4.943, 20.841], [-0.6, 1.953, 20.876], [-5.64, 6.96, 20.836], [-4.628, 3.933, 20.851], [-3.619, 5.952, 21.049], [-2.615, 2.95, 21.001], [0.395, 3.949, 20.92], [-6.619, 4.941, 20.997], [-1.613, 9.962, 20.928], [-0.612, 6.957, 20.992], [2.398, 7.955, 21.057], [-4.624, 8.953, 20.993]]}}, {"contact_face": "(111)", "contact_strains_percent": [1.0, -2.8], "area_angstrom2": 80.5, "formula": "Al20In20N45P45Zr50", "electron_barrier_eV": 0.82, "hole_barrier_eV": 1.41, "interface_energy_J_per_m2": 1.31, "rough_electron_barriers_at_the_semiconductors_upper_and_lower_faces_from_the_field_in_its_middle_eV": [0.91, 0.72], "k_mesh": [6, 2, 1], "largest_force_eV_per_angstrom": 0.056, "relaxation_settled": true, "thickest_mixed_layer_angstrom": 0.0, "contact_atoms": 95, "contact_atoms_over_3.6_angstrom_from_the_semiconductors": 73, "structure_from_the_learned_potential": {"lattice_angstrom": [[4.012, 4.012, 0.0], [-12.035, 8.024, 0.0], [4.125, -3.175, 39.712]], "species": ["Zr", "Zr", "Zr", "Zr", "Zr", "Zr", "Zr", "Zr", "Zr", "N", "N", "N", "N", "N", "N", "N", "N", "N", "Zr", "Zr", "Zr", "Zr", "Zr", "Zr", "Zr", "P", "P", "P", "P", "P", "In", "In", "In", "In", "In", "P", "P", "P", "P", "P", "Al", "Al", "Al", "Al", "Al", "P", "P", "P", "P", "P", "In", "In", "In", "In", "In", "P", "P", "P", "P", "P", "Al", "Al", "Al", "Al", "Al", "P", "P", "P", "P", "P", "In", "In", "In", "In", "In", "P", "P", "P", "P", "P", "Al", "Al", "Al", "Al", "Al", "P", "P", "P", "P", "P", "In", "In", "In", "In", "In", "P", "P", "P", "P", "P", "Al", "Al", "Al", "Al", "Al", "P", "P", "P", "P", "P", "Zr", "Zr", "Zr", "Zr", "Zr", "Zr", "Zr", "N", "N", "N", "N", "N", "N", "N", "N", "N", "Zr", "Zr", "Zr", "Zr", "Zr", "Zr", "Zr", "Zr", "Zr", "N", "N", "N", "N", "N", "N", "N", "N", "N", "Zr", "Zr", "Zr", "Zr", "Zr", "Zr", "Zr", "Zr", "Zr", "N", "N", "N", "N", "N", "N", "N", "N", "N", "Zr", "Zr", "Zr", "Zr", "Zr", "Zr", "Zr", "Zr", "Zr", "N", "N", "N", "N", "N", "N", "N", "N", "N"], "cartesian_positions_angstrom": [[-6.261, 7.754, -15.887], [-3.95, 5.615, -15.804], [1.298, 4.215, -15.793], [-1.77, 3.264, -15.789], [-8.389, 10.067, -15.795], [-3.104, 8.653, -15.758], [-9.369, 6.888, -15.747], [0.457, 1.062, -15.722], [-0.922, 6.426, -15.716], [-9.717, 8.738, -14.618], [-5.288, 4.305, -14.613], [-4.489, 7.346, -14.473], [-2.25, 5.048, -14.457], [-6.645, 9.514, -14.461], [3.085, 3.75, -14.441], [-7.56, 6.437, -14.432], [0.032, 2.843, -14.372], [0.896, 6.004, -14.368], [-3.621, 3.824, -13.276], [-8.014, 8.235, -13.272], [-4.918, 9.032, -13.261], [1.848, 2.385, -13.245], [-5.782, 6.019, -13.255], [-0.484, 4.6, -13.161], [-1.336, 1.431, -13.144], [-10.282, 8.105, -11.661], [-2.047, 8.011, -11.587], [-6.276, 7.963, -11.316], [1.487, 4.08, -11.267], [-2.083, 3.832, -11.248], [-6.008, 10.171, -9.93], [-1.963, 6.044, -9.909], [-10.031, 9.938, -9.884], [-5.975, 5.876, -9.825], [-1.972, 1.933, -9.61], [-8.008, 10.058, -8.356], [-8.027, 6.031, -8.347], [-3.964, 6.035, -8.322], [-0.051, 6.036, -8.232], [0.086, 1.976, -8.216], [-8.002, 8.04, -7.037], [-4.029, 8.045, -7.016], [-4.016, 4.048, -6.977], [-8.002, 12.007, -6.96], [-0.007, 4.013, -6.958], [-9.993, 8.016, -5.706], [-2.023, 8.038, -5.712], [-6.02, 8.023, -5.714], [2.014, 4.01, -5.694], [-2.015, 4.006, -5.688], [-6.018, 10.03, -4.14], [-2.006, 6.018, -4.14], [-6.018, 6.018, -4.14], [2.006, 2.006, -4.14], [-2.006, 2.006, -4.14], [-8.024, 6.018, -2.588], [0.0, 6.018, -2.588], [-4.012, 6.018, -2.588], [-8.024, 10.03, -2.588], [0.0, 2.006, -2.588], [-8.024, 8.024, -1.294], [-4.012, 4.012, -1.294], [-4.012, 8.024, -1.294], [0.0, 0.0, -1.294], [0.0, 4.012, -1.294], [-10.03, 8.024, 0.0], [-2.006, 8.024, 0.0], [-6.018, 8.024, 0.0], [2.006, 4.012, 0.0], [-2.006, 4.012, 0.0], [-6.018, 10.03, 1.552], [-2.006, 6.018, 1.552], [-6.018, 6.018, 1.552], [2.006, 2.006, 1.552], [-2.006, 2.006, 1.552], [-8.024, 6.018, 3.104], [0.0, 6.018, 3.104], [-4.012, 6.018, 3.104], [-8.024, 10.03, 3.104], [0.0, 2.006, 3.104], [-8.024, 8.024, 4.398], [-4.012, 4.012, 4.398], [-4.012, 8.024, 4.398], [0.0, 0.0, 4.398], [0.0, 4.012, 4.398], [-10.027, 8.023, 5.714], [-2.004, 8.026, 5.678], [-6.031, 8.036, 5.709], [2.011, 3.962, 5.697], [-2.0, 4.014, 5.689], [-1.956, 1.981, 7.19], [-2.003, 6.033, 7.227], [-6.055, 6.01, 7.229], [-6.039, 10.042, 7.276], [-10.038, 10.005, 7.302], [0.051, 5.985, 8.706], [-4.033, 6.057, 8.748], [-8.034, 5.952, 8.827], [-8.029, 10.051, 8.867], [-0.034, 1.972, 8.854], [-3.944, 4.003, 9.927], [-7.916, 7.98, 10.072], [0.051, 4.028, 10.074], [-4.041, 7.98, 10.183], [3.895, 4.02, 10.233], [-5.86, 3.94, 11.288], [-2.022, 4.348, 11.315], [-9.936, 8.121, 11.378], [-6.042, 7.97, 11.592], [1.852, 4.106, 11.632], [-3.39, 3.207, 13.22], [-2.557, 6.369, 13.242], [-7.988, 7.664, 13.326], [-0.329, 4.051, 13.312], [1.824, 1.869, 13.338], [-6.975, 10.792, 13.34], [-5.799, 5.5, 13.337], [-3.964, 4.995, 14.432], [-0.793, 5.863, 14.446], [-8.404, 9.441, 14.501], [-1.703, 2.806, 14.51], [-11.477, 8.523, 14.526], [-3.0, 8.144, 14.523], [-9.31, 6.364, 14.549], [-6.267, 7.166, 14.672], [1.338, 3.574, 14.683], [-4.381, 6.81, 15.783], [3.183, 3.225, 15.816], [0.983, 5.431, 15.799], [-6.609, 8.985, 15.837], [0.003, 2.247, 15.861], [-5.231, 3.652, 15.861], [-7.58, 5.829, 15.874], [-2.169, 4.592, 15.864], [-9.722, 8.139, 15.96], [-7.937, 7.658, 17.233], [-4.849, 8.536, 17.218], [1.843, 1.898, 17.228], [-7.061, 10.792, 17.218], [-0.372, 4.106, 17.191], [-1.288, 0.963, 17.216], [-2.593, 6.37, 17.198], [-3.458, 3.221, 17.199], [-5.716, 5.445, 17.19], [0.522, 0.543, 18.564], [-8.39, 9.464, 18.566], [-1.702, 2.786, 18.544], [1.413, 3.667, 18.546], [-3.92, 5.019, 18.536], [-0.8, 5.912, 18.54], [-6.164, 7.23, 18.548], [-3.033, 8.125, 18.548], [-9.285, 6.339, 18.568], [-9.72, 8.131, 19.903], [-6.598, 9.017, 19.903], [0.095, 2.344, 19.891], [3.209, 3.233, 19.898], [-2.126, 4.581, 19.878], [0.992, 5.468, 19.884], [-4.36, 6.806, 19.884], [-5.247, 3.697, 19.877], [-7.484, 5.906, 19.896], [-1.228, 1.02, 21.237], [1.89, 1.903, 21.239], [-3.461, 3.25, 21.218], [-0.338, 4.146, 21.22], [-5.684, 5.485, 21.236], [-2.563, 6.377, 21.215], [-7.929, 7.695, 21.249], [-4.804, 8.598, 21.235], [-7.039, 10.813, 21.244], [0.561, 0.576, 22.592], [-8.386, 9.491, 22.583], [-1.656, 2.795, 22.548], [1.479, 3.722, 22.563], [-3.913, 5.056, 22.552], [-0.776, 5.936, 22.562], [-6.123, 7.269, 22.589], [-2.98, 8.188, 22.563], [-9.25, 6.343, 22.58]]}, "structure_relaxed_in_r2scan": {"lattice_angstrom": [[4.012, 4.012, 0.0], [-12.035, 8.024, 0.0], [4.071, -3.188, 39.659]], "species": ["Zr", "Zr", "Zr", "Zr", "Zr", "Zr", "Zr", "Zr", "Zr", "N", "N", "N", "N", "N", "N", "N", "N", "N", "Zr", "Zr", "Zr", "Zr", "Zr", "Zr", "Zr", "P", "P", "P", "P", "P", "In", "In", "In", "In", "In", "P", "P", "P", "P", "P", "Al", "Al", "Al", "Al", "Al", "P", "P", "P", "P", "P", "In", "In", "In", "In", "In", "P", "P", "P", "P", "P", "Al", "Al", "Al", "Al", "Al", "P", "P", "P", "P", "P", "In", "In", "In", "In", "In", "P", "P", "P", "P", "P", "Al", "Al", "Al", "Al", "Al", "P", "P", "P", "P", "P", "In", "In", "In", "In", "In", "P", "P", "P", "P", "P", "Al", "Al", "Al", "Al", "Al", "P", "P", "P", "P", "P", "Zr", "Zr", "Zr", "Zr", "Zr", "Zr", "Zr", "N", "N", "N", "N", "N", "N", "N", "N", "N", "Zr", "Zr", "Zr", "Zr", "Zr", "Zr", "Zr", "Zr", "Zr", "N", "N", "N", "N", "N", "N", "N", "N", "N", "Zr", "Zr", "Zr", "Zr", "Zr", "Zr", "Zr", "Zr", "Zr", "N", "N", "N", "N", "N", "N", "N", "N", "N", "Zr", "Zr", "Zr", "Zr", "Zr", "Zr", "Zr", "Zr", "Zr", "N", "N", "N", "N", "N", "N", "N", "N", "N"], "cartesian_positions_angstrom": [[-6.236, 7.745, -15.863], [-3.941, 5.588, -15.797], [1.324, 4.224, -15.767], [-1.74, 3.255, -15.756], [-8.382, 10.035, -15.784], [-3.083, 8.645, -15.721], [-9.344, 6.874, -15.702], [0.482, 1.039, -15.712], [-0.901, 6.408, -15.701], [-9.707, 8.715, -14.614], [-5.262, 4.29, -14.612], [-4.452, 7.341, -14.518], [-2.23, 5.039, -14.483], [-6.616, 9.5, -14.485], [3.127, 3.747, -14.489], [-7.527, 6.437, -14.468], [0.075, 2.826, -14.403], [0.918, 6.001, -14.399], [-3.587, 3.803, -13.28], [-7.954, 8.218, -13.27], [-4.863, 9.014, -13.241], [1.884, 2.384, -13.255], [-5.763, 6.038, -13.252], [-0.435, 4.584, -13.18], [-1.306, 1.409, -13.164], [-10.245, 8.148, -11.648], [-2.062, 8.01, -11.609], [-6.24, 7.961, -11.304], [1.511, 4.092, -11.282], [-2.042, 3.823, -11.252], [-6.036, 10.172, -9.948], [-1.978, 6.047, -9.938], [-10.069, 9.963, -9.862], [-6.002, 5.86, -9.836], [-2.0, 1.932, -9.61], [-8.027, 10.063, -8.347], [-8.056, 6.029, -8.348], [-3.982, 6.024, -8.327], [-0.079, 6.034, -8.231], [0.05, 1.981, -8.194], [-8.013, 8.035, -7.042], [-4.048, 8.037, -7.029], [-4.035, 4.045, -6.983], [-8.018, 12.005, -6.953], [-0.027, 4.02, -6.955], [-10.005, 8.017, -5.7], [-2.041, 8.038, -5.707], [-6.032, 8.024, -5.708], [1.996, 4.012, -5.685], [-2.034, 4.009, -5.68], [-6.018, 10.03, -4.14], [-2.006, 6.018, -4.14], [-6.018, 6.018, -4.14], [2.006, 2.006, -4.14], [-2.006, 2.006, -4.14], [-8.024, 6.018, -2.588], [0.0, 6.018, -2.588], [-4.012, 6.018, -2.588], [-8.024, 10.03, -2.588], [0.0, 2.006, -2.588], [-8.024, 8.024, -1.294], [-4.012, 4.012, -1.294], [-4.012, 8.024, -1.294], [0.0, 0.0, -1.294], [0.0, 4.012, -1.294], [-10.03, 8.024, 0.0], [-2.006, 8.024, 0.0], [-6.018, 8.024, 0.0], [2.006, 4.012, 0.0], [-2.006, 4.012, 0.0], [-6.018, 10.03, 1.552], [-2.006, 6.018, 1.552], [-6.018, 6.018, 1.552], [2.006, 2.006, 1.552], [-2.006, 2.006, 1.552], [-8.024, 6.018, 3.104], [0.0, 6.018, 3.104], [-4.012, 6.018, 3.104], [-8.024, 10.03, 3.104], [0.0, 2.006, 3.104], [-8.024, 8.024, 4.398], [-4.012, 4.012, 4.398], [-4.012, 8.024, 4.398], [0.0, 0.0, 4.398], [0.0, 4.012, 4.398], [-10.03, 8.03, 5.711], [-2.006, 8.03, 5.68], [-6.029, 8.042, 5.708], [2.01, 3.975, 5.7], [-2.002, 4.02, 5.688], [-1.959, 1.993, 7.206], [-2.003, 6.035, 7.238], [-6.056, 6.016, 7.238], [-6.028, 10.049, 7.285], [-10.038, 10.012, 7.309], [0.048, 6.013, 8.727], [-4.035, 6.064, 8.754], [-8.029, 5.979, 8.841], [-8.028, 10.064, 8.863], [-0.031, 2.004, 8.864], [-3.952, 4.03, 9.953], [-7.914, 8.01, 10.086], [0.058, 4.06, 10.09], [-4.055, 7.984, 10.183], [3.903, 4.031, 10.218], [-5.881, 3.949, 11.288], [-2.025, 4.346, 11.324], [-9.947, 8.125, 11.363], [-6.038, 8.005, 11.591], [1.874, 4.096, 11.632], [-3.368, 3.219, 13.235], [-2.535, 6.365, 13.253], [-7.989, 7.683, 13.312], [-0.31, 4.055, 13.319], [1.842, 1.838, 13.341], [-6.962, 10.777, 13.317], [-5.774, 5.499, 13.339], [-3.954, 5.009, 14.473], [-0.774, 5.858, 14.46], [-8.399, 9.444, 14.533], [-1.698, 2.796, 14.565], [-11.463, 8.526, 14.556], [-2.982, 8.151, 14.541], [-9.306, 6.359, 14.579], [-6.239, 7.18, 14.67], [1.359, 3.595, 14.684], [-4.361, 6.829, 15.759], [3.201, 3.235, 15.772], [1.007, 5.447, 15.791], [-6.599, 8.999, 15.797], [0.035, 2.272, 15.846], [-5.219, 3.652, 15.835], [-7.549, 5.858, 15.862], [-2.162, 4.605, 15.827], [-9.698, 8.142, 15.928], [-7.936, 7.662, 17.217], [-4.839, 8.544, 17.2], [1.854, 1.888, 17.208], [-7.059, 10.798, 17.21], [-0.383, 4.116, 17.175], [-1.274, 0.964, 17.2], [-2.587, 6.372, 17.2], [-3.455, 3.227, 17.204], [-5.71, 5.434, 17.168], [0.509, 0.548, 18.579], [-8.39, 9.447, 18.549], [-1.695, 2.775, 18.552], [1.424, 3.65, 18.555], [-3.937, 5.021, 18.529], [-0.799, 5.894, 18.544], [-6.156, 7.23, 18.547], [-3.037, 8.116, 18.572], [-9.272, 6.328, 18.566], [-9.722, 8.123, 19.876], [-6.611, 9.023, 19.873], [0.087, 2.334, 19.864], [3.214, 3.219, 19.877], [-2.137, 4.578, 19.853], [0.976, 5.466, 19.849], [-4.368, 6.799, 19.865], [-5.245, 3.672, 19.85], [-7.493, 5.899, 19.868], [-1.251, 1.021, 21.175], [1.875, 1.9, 21.168], [-3.472, 3.247, 21.178], [-0.332, 4.12, 21.15], [-5.693, 5.465, 21.175], [-2.585, 6.377, 21.16], [-7.929, 7.676, 21.199], [-4.819, 8.591, 21.164], [-7.045, 10.812, 21.189], [0.56, 0.559, 22.555], [-8.406, 9.472, 22.524], [-1.682, 2.787, 22.518], [1.453, 3.702, 22.527], [-3.93, 5.032, 22.516], [-0.794, 5.914, 22.519], [-6.14, 7.268, 22.556], [-3.003, 8.162, 22.524], [-9.274, 6.326, 22.531]]}}, {"contact_face": "(111)", "contact_strains_percent": [5.0, 1.0], "area_angstrom2": 48.3, "formula": "Al12In12N25P29Zr30", "electron_barrier_eV": 0.81, "hole_barrier_eV": 1.42, "interface_energy_J_per_m2": 1.31, "rough_electron_barriers_at_the_semiconductors_upper_and_lower_faces_from_the_field_in_its_middle_eV": [0.96, 0.66], "k_mesh": [6, 4, 1], "largest_force_eV_per_angstrom": 0.038, "relaxation_settled": true, "thickest_mixed_layer_angstrom": 0.0, "contact_atoms": 55, "contact_atoms_over_3.6_angstrom_from_the_semiconductors": 37, "structure_from_the_learned_potential": {"lattice_angstrom": [[4.012, 4.012, 0.0], [-8.024, 4.012, 0.0], [0.01, -2.582, 39.751]], "species": ["Zr", "Zr", "Zr", "Zr", "Zr", "N", "N", "N", "N", "N", "Zr", "Zr", "Zr", "Zr", "Zr", "P", "P", "P", "P", "In", "In", "In", "P", "P", "P", "Al", "Al", "Al", "P", "P", "P", "In", "In", "In", "P", "P", "P", "Al", "Al", "Al", "P", "P", "P", "In", "In", "In", "P", "P", "P", "Al", "Al", "Al", "P", "P", "P", "In", "In", "In", "P", "P", "P", "Al", "Al", "Al", "P", "P", "P", "P", "Zr", "Zr", "Zr", "Zr", "Zr", "N", "N", "N", "N", "N", "Zr", "Zr", "Zr", "Zr", "Zr", "N", "N", "N", "N", "N", "Zr", "Zr", "Zr", "Zr", "Zr", "N", "N", "N", "N", "N", "Zr", "Zr", "Zr", "Zr", "Zr", "N", "N", "N", "N", "N"], "cartesian_positions_angstrom": [[-6.49, 3.676, -15.977], [-3.27, 4.48, -15.976], [-0.871, 2.058, -15.969], [2.334, 2.867, -15.956], [-0.086, 5.295, -15.955], [1.782, 4.719, -14.713], [-1.45, 3.947, -14.689], [1.013, 1.539, -14.661], [-3.78, 6.352, -14.64], [-4.613, 3.128, -14.641], [-5.098, 4.927, -13.475], [0.414, 3.435, -13.454], [-0.305, 0.195, -13.434], [-2.678, 2.58, -13.405], [-1.98, 5.808, -13.346], [-3.511, 4.192, -11.527], [-6.567, 3.974, -11.52], [1.973, 4.049, -11.462], [-1.255, 3.947, -11.395], [-6.031, 5.992, -9.9], [-2.014, 6.095, -9.877], [-1.952, 1.947, -9.782], [-4.028, 6.014, -8.315], [-4.015, 2.043, -8.316], [0.048, 1.991, -8.254], [0.002, 4.03, -7.001], [-4.007, 4.03, -6.993], [-4.005, 8.007, -6.98], [-6.008, 4.005, -5.7], [2.005, 4.016, -5.707], [-2.0, 4.015, -5.709], [-2.006, 6.018, -4.14], [-6.018, 6.018, -4.14], [-2.006, 2.006, -4.14], [0.0, 6.018, -2.588], [-4.012, 6.018, -2.588], [0.0, 2.006, -2.588], [-4.012, 4.012, -1.294], [0.0, 0.0, -1.294], [0.0, 4.012, -1.294], [-6.018, 4.012, 0.0], [2.006, 4.012, 0.0], [-2.006, 4.012, 0.0], [-2.006, 6.018, 1.552], [-6.018, 6.018, 1.552], [-2.006, 2.006, 1.552], [0.0, 6.018, 3.104], [-4.012, 6.018, 3.104], [0.0, 2.006, 3.104], [-4.012, 4.012, 4.398], [0.0, 0.0, 4.398], [0.0, 4.012, 4.398], [-6.01, 4.002, 5.687], [2.001, 4.014, 5.696], [-2.009, 4.0, 5.712], [-5.991, 6.01, 7.224], [-2.006, 6.021, 7.243], [-2.036, 1.992, 7.272], [0.026, 1.948, 8.762], [-4.005, 6.049, 8.807], [-0.04, 6.014, 8.847], [0.02, 3.936, 10.057], [-3.995, 4.059, 10.144], [0.025, 0.017, 10.168], [-1.911, 3.152, 11.398], [1.942, 3.936, 11.451], [-5.93, 4.405, 11.51], [-2.214, 5.384, 11.543], [-3.758, 3.853, 13.354], [-0.522, 4.545, 13.388], [1.855, 2.182, 13.439], [-1.376, 1.455, 13.452], [-2.88, 6.968, 13.492], [-1.073, 6.483, 14.646], [-4.301, 5.653, 14.654], [0.518, 0.863, 14.667], [-1.888, 3.32, 14.69], [1.343, 4.106, 14.714], [-3.243, 1.956, 15.958], [3.199, 3.552, 15.963], [-0.004, 2.745, 15.972], [-2.425, 5.138, 15.983], [-5.637, 4.352, 15.99], [-3.763, 3.804, 17.279], [-0.552, 4.611, 17.276], [1.849, 2.203, 17.281], [-2.962, 7.01, 17.287], [-1.364, 1.403, 17.274], [0.502, 0.856, 18.581], [-4.312, 5.673, 18.579], [-1.901, 3.264, 18.581], [1.309, 4.067, 18.58], [-1.101, 6.476, 18.582], [-5.655, 4.326, 19.878], [-2.444, 5.129, 19.876], [-0.036, 2.719, 19.877], [3.172, 3.524, 19.879], [-3.244, 1.918, 19.876], [-1.384, 1.375, 21.176], [1.825, 2.176, 21.177], [-3.791, 3.785, 21.177], [-0.582, 4.586, 21.175], [-2.987, 6.993, 21.177], [0.482, 0.836, 22.479], [-4.33, 5.647, 22.474], [-1.922, 3.238, 22.474], [1.285, 4.037, 22.477], [-1.117, 6.448, 22.468]]}, "structure_relaxed_in_r2scan": {"lattice_angstrom": [[4.012, 4.012, 0.0], [-8.024, 4.012, 0.0], [0.023, -2.548, 39.676]], "species": ["Zr", "Zr", "Zr", "Zr", "Zr", "N", "N", "N", "N", "N", "Zr", "Zr", "Zr", "Zr", "Zr", "P", "P", "P", "P", "In", "In", "In", "P", "P", "P", "Al", "Al", "Al", "P", "P", "P", "In", "In", "In", "P", "P", "P", "Al", "Al", "Al", "P", "P", "P", "In", "In", "In", "P", "P", "P", "Al", "Al", "Al", "P", "P", "P", "In", "In", "In", "P", "P", "P", "Al", "Al", "Al", "P", "P", "P", "P", "Zr", "Zr", "Zr", "Zr", "Zr", "N", "N", "N", "N", "N", "Zr", "Zr", "Zr", "Zr", "Zr", "N", "N", "N", "N", "N", "Zr", "Zr", "Zr", "Zr", "Zr", "N", "N", "N", "N", "N", "Zr", "Zr", "Zr", "Zr", "Zr", "N", "N", "N", "N", "N"], "cartesian_positions_angstrom": [[-6.481, 3.654, -15.925], [-3.261, 4.467, -15.908], [-0.862, 2.026, -15.913], [2.348, 2.832, -15.891], [-0.072, 5.273, -15.908], [1.772, 4.69, -14.696], [-1.424, 3.911, -14.678], [0.992, 1.515, -14.668], [-3.768, 6.327, -14.66], [-4.591, 3.097, -14.661], [-5.088, 4.906, -13.481], [0.441, 3.384, -13.4], [-0.287, 0.149, -13.434], [-2.677, 2.534, -13.338], [-1.976, 5.77, -13.314], [-3.567, 4.156, -11.494], [-6.561, 3.981, -11.505], [1.985, 4.107, -11.449], [-1.25, 3.928, -11.429], [-6.036, 6.005, -9.929], [-2.006, 6.06, -9.901], [-1.964, 1.991, -9.768], [-4.025, 6.018, -8.334], [-4.028, 2.035, -8.303], [0.052, 2.008, -8.257], [0.0, 4.031, -6.988], [-4.02, 4.034, -6.999], [-4.008, 8.009, -6.992], [-6.018, 4.009, -5.694], [2.008, 4.017, -5.698], [-2.012, 4.017, -5.704], [-2.006, 6.018, -4.14], [-6.018, 6.018, -4.14], [-2.006, 2.006, -4.14], [0.0, 6.018, -2.588], [-4.012, 6.018, -2.588], [0.0, 2.006, -2.588], [-4.012, 4.012, -1.294], [0.0, 0.0, -1.294], [0.0, 4.012, -1.294], [-6.018, 4.012, 0.0], [2.006, 4.012, 0.0], [-2.006, 4.012, 0.0], [-2.006, 6.018, 1.552], [-6.018, 6.018, 1.552], [-2.006, 2.006, 1.552], [0.0, 6.018, 3.104], [-4.012, 6.018, 3.104], [0.0, 2.006, 3.104], [-4.012, 4.012, 4.398], [0.0, 0.0, 4.398], [0.0, 4.012, 4.398], [-6.014, 4.012, 5.69], [2.0, 4.016, 5.695], [-2.01, 4.007, 5.708], [-5.998, 6.017, 7.245], [-2.016, 6.028, 7.253], [-2.044, 1.995, 7.272], [0.006, 1.957, 8.776], [-4.011, 6.044, 8.826], [-0.043, 6.028, 8.851], [-0.028, 3.952, 10.067], [-3.948, 4.06, 10.168], [0.013, 0.022, 10.196], [-1.906, 3.139, 11.446], [1.895, 3.943, 11.457], [-5.935, 4.394, 11.503], [-2.204, 5.424, 11.536], [-3.74, 3.868, 13.346], [-0.502, 4.557, 13.348], [1.884, 2.18, 13.451], [-1.357, 1.44, 13.432], [-2.878, 6.985, 13.514], [-1.066, 6.469, 14.683], [-4.299, 5.659, 14.68], [0.524, 0.894, 14.684], [-1.875, 3.302, 14.706], [1.353, 4.116, 14.719], [-3.244, 1.95, 15.924], [3.207, 3.549, 15.924], [0.011, 2.739, 15.935], [-2.433, 5.138, 15.93], [-5.634, 4.356, 15.946], [-3.756, 3.801, 17.255], [-0.55, 4.609, 17.238], [1.857, 2.205, 17.264], [-2.955, 7.014, 17.269], [-1.357, 1.409, 17.24], [0.512, 0.854, 18.596], [-4.303, 5.673, 18.589], [-1.876, 3.266, 18.588], [1.33, 4.074, 18.591], [-1.082, 6.471, 18.594], [-5.638, 4.324, 19.852], [-2.441, 5.143, 19.846], [-0.026, 2.722, 19.854], [3.185, 3.512, 19.853], [-3.236, 1.934, 19.848], [-1.379, 1.366, 21.109], [1.83, 2.18, 21.112], [-3.774, 3.789, 21.119], [-0.57, 4.592, 21.106], [-2.975, 7.008, 21.113], [0.493, 0.846, 22.464], [-4.318, 5.649, 22.441], [-1.896, 3.24, 22.446], [1.301, 4.051, 22.461], [-1.098, 6.453, 22.436]]}}], "notes_on_the_results": {"notes": ["in cells 1, 2 and 3 the two interfaces together are rich in the semiconductor's anions, as the search could choose among a face's endings and add atoms; a real contact with fewer to draw on could have another barrier", "the search could add or remove atoms at the chemical potentials given, as if from a reservoir, and the interface energy includes what that gained; had the two crystals been their only source, with pure elements left over or the alloy's proportions shifted, the same cells would give 2.30 J/m², or less if those elements reacted in turn", "along (001) this ordered alloy is a stack of pure planes, and the search tried only three of each face's four endings, so which parent compound's layer meets the contact, and a surplus of up to a plane, may come from that limit or from only a slight preference"]}, "run_times": ["structure search with the learned potential PET-MAD, 3 runs (108 to 181 atoms): 307 to 752 s each on 16 vCPUs (AMD EPYC, Intel Xeon).", "r²SCAN relaxation in our DFT code, 3 runs (108 to 181 atoms): 204 to 585 s each on 16 vCPUs (AMD EPYC, Intel Xeon).", "r²SCAN single point in our DFT code (181 atoms): 1,947 s on 16 vCPUs (AMD EPYC).", "r²SCAN single point in our DFT code, 2 runs (108 to 180 atoms): 109 to 315 s each on 16 vCPUs (AMD EPYC, Intel Xeon)."]}